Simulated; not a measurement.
{"formula": "Sr3LaAg4", "space_group": "P4/mmm", "property": "Bader charges", "method": {"name": "r²SCAN, with Bader's analysis of the density", "program": "our DFT code", "known_error": "In our tests on over 100 crystals, our DFT code's and VASP's mean charges of an element differed by 0.01 e in the median, and by about 0.3 e at most, in perchlorates, where our DFT code's match a calculation with all the electrons."}, "notes": ["A Bader charge is not an oxidation state: in a salt it's usually smaller, and in an alloy it also counts how the atoms share the space.", "Our own script averages the atoms' charges, and gives any maximum of the density on a bond between two like atoms of a non-metal or metalloid to those atoms.", "Electrons between the atoms, as in an electride, count as an atom's unless the density has a maximum there."], "values": {"mean_charges_e": {"Sr": 1.29, "La": 1.34, "Ag": -1.3}, "mean_basin_volumes_Å3": {"Sr": 21.6, "La": 24.8, "Ag": 36.0}}, "structure": {"cell": {"a": 3.882, "c": 15.512}, "sites": [["Sr", "1a", 0, 0, 0], ["Sr", "2g", 0, 0, 0.2523], ["La", "1b", 0, 0, 0.5], ["Ag", "2h", 0.5, 0.5, 0.1246], ["Ag", "2h", 0.5, 0.5, 0.3879]], "relaxed_in": "r²SCAN", "starting_structure": "a calculated one from the Alexandria database"}, "ground_state": {"method": "r²SCAN", "program": "our DFT code", "energy_above_hull_meV_per_atom": 44, "magnetic_order": "none"}, "run_times": {"this_property": ["Our DFT code, r²SCAN single point with Bader charges (8 atoms, 392 k-points): 30 s on 4 vCPUs (AMD EPYC)."]}}